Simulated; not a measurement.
{"formula": "Mg2V2O7", "space_group": "C2/c", "property": "band gap", "method": {"name": "HSE06, without phonons or spin–orbit coupling, but for the values that name the coupling", "program": "dft"}, "notes": ["Coordinates of k are in the reciprocal axes of the conventional cell."], "structure": {"cell": {"a": 7.51, "b": 8.291, "c": 10.124, "beta": 111.64}, "sites": [["Mg", "8f", 0.1764, 0.0742, 0.4792], ["V", "8f", 0.2413, 0.2609, 0.7926], ["O", "4e", 0, 0.6781, 0.25], ["O", "8f", 0.1112, 0.094, 0.1042], ["O", "8f", 0.2203, 0.2638, 0.3628], ["O", "8f", 0.2221, 0.4105, 0.1177]], "relaxed_in": "r²SCAN", "starting_structure": "a guess, made by putting other elements into another crystal's structure, and relaxing or resizing it with learned potentials"}, "values": {"band_gap_eV": 4.73, "gap_type": "indirect", "valence_top_at": "Γ", "conduction_bottom_at": "zone-boundary point k = (0.5, 0.5, 0)", "least_direct_gap_eV": 4.85, "least_direct_gap_at": "zone-boundary point k = (0.5, 0.5, 0)", "band_gap_with_spin_orbit_eV": 4.73}, "ground_state": {"method": "r²SCAN", "program": "dft", "energy_above_hull_meV_per_atom": 9, "band_gap_eV": 3.51, "magnetic_order": "none"}, "notes_on_the_results": {"notes": ["Spin–orbit coupling doesn't change the gap in r²SCAN on this structure, and so is taken not to change HSE06's.", "The remaining notes are on the crystal's structure and ground state.", "The crystal lies 9 meV per atom above another structure of this formula, a measured one (COD 9009746) in space group P2_1/c."], "on_the_method": {"known_error": "In our tests on 35 oxides of early transition metals to which it gave over 4 eV, HSE06's gap was always wider than the measured one, mostly an edge of absorption, by 1.0 eV on average."}}, "run_times": {"this_property": ["HSE06 single point with band energies (22 atoms, 30 k-points, bands at 4 k-points): 23 s on 16 vCPUs (AMD EPYC).", "r²SCAN+SOC single point with band energies (22 atoms, 30 k-points, with a search for the band edges over many further k-points): 18 s on 16 vCPUs (AMD EPYC).", "Together these used 11 vCPU-minutes.", "Of these, the runs added for a study of the band edges with spin–orbit coupling (methods run: r²SCAN+SOC) used 4.8 vCPU-minutes.", "A calculation may also rest on runs that weren't added for it."]}}